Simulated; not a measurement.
{"formula": "In5Sn4Bi2", "space_group": "C2/m", "property": "Mössbauer parameters", "of": {"nucleus": "119Sn"}, "method": {"name": "r²SCAN", "program": "dft", "known_error": "In our tests its isomer shifts missed 27 measured ones by 0.12 mm/s on average, and its splittings were typically a quarter off, and too large for tin(II)."}, "notes": ["The parameters are for atoms at rest. Velocities are for the γ ray of 23.87 keV. The splitting has the sign of eQVzz, for the excited level's tabulated quadrupole moment Q of −132 mb (Stone, IAEA, INDC(NDS)-0833, 2021). A site's number counts its element's sites in the structure's order.", "The isomer shift is against CaSnO₃ or SnO₂, from the density at the nucleus by a straight line that is fitted to the measured shifts of 27 sites. How well it ranks similar crystals hasn't been tested.", "Spin–orbit coupling is left out, which can move the gradients at and beside In, Sn and Bi. In our tests it moved some heavy elements' by next to nothing, and Bi's in Bi₂Se₃ by over half.", "The remaining notes are on the crystal's structure and ground state.", "r²SCAN puts grey tin, the reference for Sn, about 0.1 eV per atom too far below white tin, the metal (against the real difference in Mehl et al., arXiv:2010.07168). So a metal's formation energy can be about 0.1 eV too high for each Sn atom, as our fit to measured intermetallics also finds, with a wide scatter. That changes its energy above the hull only where elemental Sn is a competing phase."], "values": {"sites": {"Sn1": {"isomer_shift_mm_per_s": 2.8, "quadrupole_splitting_mm_per_s": 0.24, "Vzz_1e21_V_per_m2": -2.86, "asymmetry": 0.03, "Vzz_axis": "at 77° to its shortest bond (to Sn)"}, "Sn2": {"isomer_shift_mm_per_s": 2.71, "quadrupole_splitting_mm_per_s": 0.23, "Vzz_1e21_V_per_m2": -2.67, "asymmetry": 0.43, "Vzz_axis": "at 13° to its shortest bond (to Bi)"}}, "mean_isomer_shift_mm_per_s": 2.76}, "structure": {"cell": {"a": 24.264, "b": 3.247, "c": 9.279, "beta": 121.33}, "sites": [["In", "2a", 0, 0, 0], ["In", "4i", 0.2616, 0, 0.1658], ["In", "4i", 0.3651, 0, 0.8787], ["Sn", "4i", 0.1896, 0, 0.4821], ["Sn", "4i", 0.4497, 0, 0.6458], ["Bi", "4i", 0.4077, 0, 0.2662]], "relaxed_in": "r²SCAN", "starting_structure": "a calculated one from the Alexandria database"}, "ground_state": {"method": "r²SCAN", "program": "dft", "energy_above_hull_meV_per_atom": 122, "magnetic_order": "none"}, "notes_on_the_results": {"notes": ["At Sn1, a coarser mesh of k-points changes the quadrupole splitting by 0.02 mm/s.", "At Sn2, a coarser mesh of k-points changes the quadrupole splitting by 0.02 mm/s.", "By Löwdin's projections, Sn1's valence shell holds 1.61 s and 2.30 p electrons, of which the p orbital along the axis of Vzz holds 0.79 electrons, and the two across it 0.76 each on average; Sn2's valence shell holds 1.62 s and 2.34 p electrons, of which the p orbital along the axis of Vzz holds 0.79 electrons, and the two across it 0.77 each on average. These counts move charge from anions to cations, so they compare only between sites with like neighbours, and to about 0.03 electron. In our tests an imbalance of under 0.2 electron followed the gradient poorly. In a few test crystals an s electron was worth about +3.6 mm/s of shift, and a p electron −0.4."]}, "run_times": {"this_property": ["r²SCAN single point with electric field gradients, 2 runs (11 atoms): 14 s (320 k-points) and 19 s (784 k-points) on 16 vCPUs.", "r²SCAN single point (11 atoms, 320 k-points): 26 s on 16 vCPUs (Intel Xeon).", "Together these used 16 vCPU-minutes."]}}